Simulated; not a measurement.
{"capacitor": "A film of wurtzite AlN (0001), 8 cation planes thick, at the polar bulk's lattice, between N-ended WN(0001) electrodes", "model": "It's a periodic stack at 0 K, which starts as one domain with abrupt, coherent interfaces, though the search may move their outermost anions. One slab of the electrode joins the film's top to the next image's bottom, which shorts the capacitor. The cell's area is 58.3 Å², each plane has 7 of the film's cations, and the electrodes are strained onto it. Unless a change is named, the film starts stoichiometric, in whole bilayers. Polarisation is counted from the flat, layered form's, so it points to the metal-polar face.", "method": "Plane-wave PAW DFT in VASP 6.6.1 at 520 eV, with 4 irreducible k-points, Gaussian smearing of 0.15 eV and no spin. For each face the learned potential PET-MAD proposed structures, from a basin-hopping search of the registry and the outermost atoms' places, at one orientation of the electrode. Where it found several low ones, they were ranked by three DFT steps each, in a film of 6 cation planes whose middle was held as in the bulk. The whole stack's atoms and its third cell vector were then relaxed in r²SCAN+rVV10, with PET-MAD proposing the steps. Every other method is a single point on that structure. A barrier is the distance from the Fermi level to the film's band edge, extrapolated to its outermost cations along the straight line of the electrostatic potential at its middle's atoms, whose slope is the field. In a polar (001) fluorite that line is fitted with a tail from each face, which falls to 31% a plane, so its field is the one that the middle would have without the faces' distortions. r²SCAN+rVV10's edges are those of a crystal that repeats the film's middle, on a Γ-centred mesh and without spin–orbit coupling. Each other method's edges are those, moved by its difference from r²SCAN+rVV10 in the bulk. r²SCAN+rVV10, PBEsol, LDA and RPBE, whose gaps are too small, are each self-consistent in the whole stack, as is TASK, whose gap is wider. The values with HSE06's edges keep r²SCAN+rVV10's potential and Fermi level in the stack. The polarisation is the Berry phase of the crystal that repeats the middle, and the displacement field adds the electrons' response to the film's field, by PBEsol's optical permittivity. A layer's offset is null where it lacks a fifth or more of the bulk's anions. A contact is a pair within 1.2 times the sum of its covalent radii, and isn't a bond where anions lie between two metals.", "known_errors": "These ideal interfaces miss our marks against measured ones, which are rough, oxidised and full of defects. Our 52 barriers with HSE06's edges are a mean of 0.6 eV (28%) off, counting three that we couldn't calculate as wholly wrong, and their changes between electrodes 0.47 eV (94%), with 71% of signs right. In GaN the Fermi level always came out too near the valence band, by up to 1.2 eV. In our own tests, HSE06 in the whole stack differed from its edges alone by a mean of 0.15 eV, and by up to 0.7 (25%). An electrode twice as thick moved two stacks' barriers by up to 0.07 eV (3%), and Quantum ESPRESSO matched VASP's PBEsol barriers to a mean of 0.01 eV (under 1%). The barriers' changes on switching also miss our mark. Eight are a mean of 0.7 eV (130%) from measured ones, which is worse than guessing no change. SrRuO₃'s screening length on BaTiO₃ is 2.1 and 3.4 times two measured ones. An electrode twice as thick moved two stacks' changes by 0.05 eV (14 and 10%). Faces of nearly the same energy can have very different barriers, and the search can miss a lower one. Between HfO₂, Hf₀.₅Zr₀.₅O₂ and ZrO₂ on one electrode, beyond the usual shift between those films, 30% of the barriers differed by over 0.25 eV (14% of their mean), and the worst by 2.5 eV, which can reverse the change on switching. So such a difference may come from the face that was found, and not from the film or electrode.", "numerical_checks": "The relaxation took 5 DFT points, and left a largest force of 0.040 eV/Å. A single point with spin ended with moments of up to 0.43 µB, on N, and an energy 0.169 eV a cell lower. A finer k-mesh moves PBEsol's barriers by up to 0.003 eV (0.1% of its gap), and the voltage across the film from 0.080 to 0.080 V (by 0%). Spin moves r²SCAN+rVV10's barriers by up to 0.151 eV (3.1% of its gap), and the voltage across the film from 0.111 to 0.245 V (by 122%).", "doubts": ["Some of these results are doubtful; see the notes after them."], "the_film's_bulk": {"lattice": "stress-free", "atoms_in_its_cell": 4, "that_cell's_r²SCAN+rVV10_edges_A": [3.101, 3.101, 4.968], "angles_deg": [90.0, 90.0, 120.0], "gaps_eV": {"r²SCAN+rVV10": 4.93, "PBEsol": 4.22, "LDA": 4.32, "RPBE": 4.34, "TASK": 6.01, "HSE06": 5.67}, "the_polar_phase's_r²SCAN+rVV10_polarisation_across_the_film_uC_per_cm2": 135.2, "its_PBEsol_optical_permittivity": 4.7}, "the_electrodes": {"crystal": "NiAs-type WN", "face": "N-ended WN(0001)", "r²SCAN+rVV10_bulk_a_b_c_A": [2.826, 2.826, 5.783], "principal_strains_to_fit_the_film_percent": [-3.2, -3.2], "atomic_planes": 7, "atoms_in_its_first_plane": {"N": 9}}, "on_switching": {"about": "The downward state is the upward one inverted. Each polarity has its own lowest interfaces, so these include any change in their bonding or registry, which a real electrode may not follow. The effective screening length is ε₀ times the barrier's change over the displacement field's, and is negative where that bonding outweighs the imperfect screening.", "either_electrode": {"electron_barrier_with_the_polarisation_pointing_away_less_towards_it_eV": {"r²SCAN+rVV10": -0.11, "PBEsol": -0.08, "LDA": -0.08, "RPBE": -0.08, "TASK": -0.17, "the_methods_agree_in_sign": "yes", "PBEsol_on_a_finer_k-mesh": -0.08, "r²SCAN+rVV10_with_spin": -0.25}, "r²SCAN+rVV10_effective_screening_length_A": -0.004}}, "polarised_upwards": {"outcome": "It stays polar, with 100% of the bulk's polarisation across its middle.", "between_the_outermost_cation_planes_A": 17.43, "barriers_at_the_bottom_and_top_eV": {"HSE06's edges on r²SCAN+rVV10's line-up": {"for_electrons": [4.13, 4.24], "for_holes": [1.55, 1.44]}, "r²SCAN+rVV10": {"for_electrons": [4.03, 4.14], "for_holes": [0.9, 0.79]}, "PBEsol": {"for_electrons": [3.42, 3.5], "for_holes": [0.81, 0.73]}, "LDA": {"for_electrons": [3.53, 3.61], "for_holes": [0.79, 0.71]}, "RPBE": {"for_electrons": [3.52, 3.6], "for_holes": [0.83, 0.74]}, "TASK": {"for_electrons": [5.02, 5.19], "for_holes": [0.99, 0.82]}, "PBEsol_on_a_finer_k-mesh": {"for_electrons": [3.41, 3.49], "for_holes": [0.81, 0.73]}, "r²SCAN+rVV10_with_spin": {"for_electrons": [3.88, 4.13], "for_holes": [1.05, 0.8]}}, "upward_field_in_the_film_MV_per_cm": {"r²SCAN+rVV10": 0.6, "PBEsol": 0.5, "LDA": 0.4, "RPBE": 0.5, "TASK": 1.0}, "r²SCAN+rVV10_in_the_middle": {"upward_polarisation_of_its_structure_at_no_field_uC_per_cm2": 135.2, "upward_displacement_field_uC_per_cm2": 135.5, "strain_across_the_film_percent": 0.0}, "r²SCAN+rVV10_cation_planes_from_the_bottom": {"height_A": [0.0, 2.47, 4.98, 7.46, 9.94, 12.43, 14.91, 17.43], "cations'_offset_above_their_layer's_anions_A": [0.44, 0.56, 0.59, 0.59, 0.59, 0.59, 0.59, 0.62], "that_offset_in_the_bulk_A": [0.59, 0.59, 0.59, 0.59, 0.59, 0.59, 0.59, 0.59], "states_at_the_Fermi_level_per_eV_and_cation": [0.0047, 0.0091, 0.0011, 0.00016, 0.00018, 0.00067, 0.0027, 0.0034], "cations'_mean_Bader_charge_e": [2.4, 2.4, 2.4, 2.4, 2.4, 2.4, 2.4, 2.41]}, "r²SCAN+rVV10_interfaces": {"bottom": {"outermost_cations_to_the_electrode's_first_plane_A": 2.08, "that_plane's_buckling_A": 0.17, "outermost_non-metals'_heights_beyond_those_cations_A": {"N": [-0.08, 0.03, 0.61, 0.63, 0.63, 0.64, 0.65]}, "contacts_from_the_film_to_the_electrode": [{"pair": "N–N", "per_nm2": 8.6, "shortest_and_mean_A": [1.44, 1.45]}, {"pair": "Al–N", "per_nm2": 5.1, "shortest_and_mean_A": [1.97, 2.02]}, {"pair": "Al–W", "per_nm2": 3.4, "shortest_and_mean_A": [3.35, 3.37]}], "Bader_charge_of_the_electrode's_nearer_half_e_per_nm2": -2.6, "outermost_non-metals'_mean_Bader_charges_e": {"N": -1.66}, "search": "PET-MAD relaxed 192 structures, and DFT tried 3. In J/m² over the chosen one they had 0.00, 0.16, 0.34 in r²SCAN+rVV10, roughly, and 0.00, 0.04, 0.49 on PET-MAD."}, "top": {"outermost_cations_to_the_electrode's_first_plane_A": 1.83, "that_plane's_buckling_A": 0.13, "outermost_non-metals'_heights_beyond_those_cations_A": {"N": [-0.64, -0.64, -0.64, -0.62, -0.62, -0.62, -0.56]}, "contacts_from_the_film_to_the_electrode": [{"pair": "Al–N", "per_nm2": 12.0, "shortest_and_mean_A": [1.92, 2.01]}, {"pair": "Al–W", "per_nm2": 10.3, "shortest_and_mean_A": [3.13, 3.24]}], "Bader_charge_of_the_electrode's_nearer_half_e_per_nm2": -7.61, "outermost_non-metals'_mean_Bader_charges_e": {"N": -2.35}, "search": "PET-MAD relaxed 192 structures, and DFT tried 2. In J/m² over the chosen one they had 0.00, 0.19 in r²SCAN+rVV10, roughly, and 0.00, 0.25 on PET-MAD."}}, "r²SCAN+rVV10_structure": {"formula": "N92Al56W27", "cell_A": [[-1.55, 8.056, 0.0], [-7.752, 2.685, 0.0], [-1.069, -2.836, 29.803]], "only_these_atoms_are_printed": "those from 0.7 Å inside the outermost cations' planes to 3.7 Å outside", "atoms_x_y_z_A": "W -6.71 6.12 -3.45; W -6.19 3.41 -3.41; W -0.98 1.63 -3.39; W -2.10 7.00 -3.38; W -4.16 5.18 -3.38; W -4.66 7.89 -3.37; W -7.23 8.80 -3.36; W -3.58 2.49 -3.35; W -1.55 4.32 -3.33; N -6.21 7.60 -2.17; N -5.72 4.92 -2.17; N -7.72 3.10 -2.16; N -5.14 2.24 -2.12; N -8.17 5.90 -2.05; N -3.10 3.94 -2.03; N -8.87 8.56 -2.03; N -2.40 1.24 -2.00; N -3.81 6.63 -2.00; N -1.90 1.06 -0.65; N -7.86 6.10 -0.64; N -4.28 6.44 -0.63; N -1.38 6.13 -0.63; N -3.14 3.70 -0.61; Al -6.08 5.33 -0.25; Al -0.02 0.05 -0.23; Al -4.73 2.61 -0.10; N -6.21 8.86 -0.03; N -6.21 3.58 0.08; Al -1.66 2.71 0.11; Al -7.69 7.91 0.12; Al -2.97 5.40 0.13; Al -4.67 8.05 0.21; N -4.68 2.66 16.79; N -6.20 5.35 16.79; N -1.57 8.06 16.79; N -7.80 8.04 16.81; N -1.55 2.71 16.81; N -3.09 5.33 16.81; N -4.67 8.04 16.86; Al -6.22 3.57 17.33; Al -1.53 0.94 17.43; Al -4.63 6.19 17.44; Al -6.29 8.94 17.44; Al -7.73 6.27 17.45; Al -1.60 6.27 17.45; Al -3.11 3.53 17.46; N -1.57 4.45 19.23; N -7.18 8.96 19.24; N -6.22 3.56 19.24; N -4.22 5.40 19.24; N -2.08 7.08 19.24; N -1.06 1.69 19.24; N -6.79 6.27 19.25; N -3.59 2.69 19.25; N -4.67 8.03 19.36; W -3.12 4.18 20.52; W -8.31 5.93 20.52; W -8.78 8.62 20.52; W -7.76 3.23 20.52; W -5.73 5.06 20.53; W -5.16 2.38 20.53; W -6.22 7.74 20.56; W -3.64 6.84 20.56; W -2.60 1.47 20.56"}}, "notes_on_the_results": {"doubts": ["In this stack, the bottom electrode's plane 1, counted from the film, slid over the next by 1.6 Å, out of its crystal's stacking.", "In this stack, the top electrode's plane 1, counted from the film, slid over the next by 1.6 Å, out of its crystal's stacking.", "In this stack, spin moves r²SCAN+rVV10's barriers by up to 0.151 eV (3.1% of its gap), and the voltage across the film from 0.111 to 0.245 V (by 122%)."]}, "run_times": ["r²SCAN+rVV10 relaxation of the film's bulk crystal in VASP (4 atoms): 126 s on 32 vCPUs (AMD EPYC).", "r²SCAN+rVV10, PBEsol, LDA, RPBE, TASK band edges of the film's bulk crystal in VASP (4 atoms): 22 s on 32 vCPUs (AMD EPYC).", "HSE06 band edges of the film's bulk crystal in VASP (4 atoms): 49 s on 32 vCPUs (AMD EPYC).", "r²SCAN+rVV10 Berry phases and PBEsol optical permittivity of the film's bulk crystal in VASP (4 atoms): 206 s on 32 vCPUs (Intel Xeon).", "r²SCAN+rVV10 relaxation of an electrode's bulk crystal in VASP (4 atoms): 289 s on 16 vCPUs (Intel Xeon).", "search for an interface's structure with the learned potential PET-MAD, 2 runs (119 atoms): 365 to 770 s each on 32 vCPUs (AMD EPYC, Intel Xeon).", "first relaxation of a capacitor with the learned potential PET-MAD, 5 runs (147 to 175 atoms): 18 to 29 s each on 8 vCPUs (AMD EPYC, Intel Xeon).", "r²SCAN+rVV10 relaxation of a capacitor in VASP, with steps from PET-MAD, 5 runs (147 to 175 atoms): 1,357 to 2,407 s each on 32 vCPUs (AMD EPYC, Intel Xeon).", "r²SCAN+rVV10 single point of a capacitor in VASP, with Bader charges by critic2 (175 atoms): 741 s on 32 vCPUs (AMD EPYC).", "PBEsol, LDA, RPBE single points of a capacitor in VASP (175 atoms): 640 s on 32 vCPUs (Intel Xeon).", "PBEsol single point of a capacitor in VASP (175 atoms): 1,009 s on 32 vCPUs (AMD EPYC).", "r²SCAN+rVV10 single point of a capacitor with spin in VASP (175 atoms): 2,738 s on 32 vCPUs (AMD EPYC).", "TASK single point of a capacitor in VASP (175 atoms): 795 s on 32 vCPUs (AMD EPYC).", "r²SCAN+rVV10 band edges and Berry phase of a crystal that repeats the film's middle in VASP (4 atoms): 47 s on 32 vCPUs (AMD EPYC)."]}